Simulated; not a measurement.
{"formula": "MnVTe3", "space_group": "P2_1/m", "property": "magnetic moments under pressure", "method": {"name": "r²SCAN+rVV10, from cells of slightly less and more volume with the shape and atoms relaxed, at 0 K", "program": "dft", "known_error": "In our tests of r²SCAN on three strongly magnetic metals, the net moment's fall with pressure was within 12% of the measured one in two of them, but three times too small in YFe₂, and in 29 crystals whose d ln m/d ln V was 1 or more, another meta-GGA found no magnetic order in half, and typically differed by a factor of two in the rest."}, "notes": ["The values leave out spin–orbit coupling.", "The remaining notes are on the crystal's structure and ground state.", "r²SCAN+rVV10 can give a metal moments that are too large, or that the real one lacks, and can choose the wrong order."], "structure": {"cell": {"a": 6.716, "b": 3.937, "c": 9.772, "beta": 101.98}, "sites": [["Mn", "2e", 0.1298, 0.25, 0.1614], ["V", "2e", 0.2958, 0.25, 0.5038], ["Te", "2e", 0.5351, 0.25, 0.3162], ["Te", "2e", 0.7505, 0.25, 0.999], ["Te", "2e", 0.964, 0.25, 0.6473]], "relaxed_in": "r²SCAN+rVV10", "starting_structure": "a calculated one, made by putting other elements into a structure from the Materials Project or the Crystallography Open Database and relaxing it with the learned potential PET-OMat"}, "values": {"log_moment_slope_with_log_volume": 0.42, "hydrostatic_bulk_modulus_GPa": 46.9}, "ground_state": {"method": "r²SCAN+rVV10", "program": "dft", "energy_above_hull_meV_per_atom": 39, "magnetic_order": "ferromagnetic"}, "notes_on_the_results": {"notes": ["With 2% less and more volume (steps of 0.02 in ln V), and the shape and atoms relaxed, in the same magnetic order, the pressure changes by +0.99 and −0.89 GPa, which is a bulk modulus of 46.9 GPa. Each 1% of volume changes a by 0.32%, b by 0.30% and c by 0.39%, and the angles too.", "The integral of the spin density's size, which is 1.51 μB per atom, changes by −0.84% when squeezed and by +0.83% when stretched, so d ln m/d ln V is 0.42. The net moment changes by +0.003 and −0.003 μB per formula unit."]}, "run_times": {"this_property": ["r²SCAN+rVV10 relaxation in a fixed cell, 7 runs (10 atoms, 360 k-points, spin-polarised): from 23 s (1 step) to 64 s (5 steps) on 16 vCPUs (AMD EPYC), summing to 5.3 min."]}}